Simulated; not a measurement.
{"material": "amorphous Hf₅₈Zr₂₃La₁₉ oxide", "nominal_atomic_percent": {"Hf": 19.97, "La": 6.54, "O": 65.58, "Zr": 7.92}, "how_its_cells_were_made": "The learned potential PET-MAD-S 1.6 cooled 6 melts of about 100 atoms (starting temperature 4300 to 4500 K) at 94 to 99 K/ps, with its pressure corrected to DFT's, to 45% of their starting temperature, and then to 300 K in a few ps. VASP, in r²SCAN+rVV10 without spin, then relaxed each glass's atoms and volume at 0 K. Springs kept the hot anions from pairing. So fast a quench leaves more disorder than a real glass has, and the composition may really crystallise or unmix.", "cells": 6, "density": {"method": "The volume that VASP's r²SCAN+rVV10 gave after the learned potential's quench.", "known_error": "It was 4% from the measured density (root mean square) in 45 oxide glasses and dense films.", "g_per_cm3": 7.75}, "thermal_conductivity": {"method": "Calculated by the harmonic theory of Allen and Feldman, in r²SCAN+rVV10 without spin, by our plane-wave PAW DFT code. That relaxed each cell's atoms again at its volume, to 0.003 eV/Å, and found its force constants by perturbation theory, at 500 eV and Γ. They were interpolated to 4×4×4 wavevectors, with the long-ranged forces of the Born charges. A mode's diffusivity sums its couplings to the others by the heat flux, and we gave that sum's delta function a Gaussian's standard deviation of 1 to 1.1 meV, which is four spacings of the lower half of the modes. The modes have Bose–Einstein statistics, and the structure is frozen at every temperature. Anharmonicity, the long free paths of sound waves, any electrons' heat and a film's interfaces are left out.", "known_error": "It usually reads low, and it failed its check on films. For about 55 bulk oxide glasses at room temperature, it gave a median 0.8 of the measured value, and 0.65 to 1.1 for eight in ten. About a quarter of those were measured as diffusivities, which we multiplied by our own heat capacities. For 19 oxide and nitride films the median was 0.8 too, but that range was 0.5 to 1.6, and it predicted the changes between one laboratory's films no better than assuming none. In–Zn and In–Ga–Zn oxides read 0.45 to 0.75, and no oxide of Hf or Zr could be checked. Other temperatures are nearly unchecked, and the cold values can be much lower still, as Si₃N₄'s was at 100 K.", "numerical_tests": "In tests on three to fourteen oxide cells each, other k-points, a higher cutoff or HSE06 moved the value at 300 K by under 2%. Twice the atoms moved Al₂O₃'s by 2%, and SiO₂'s by −1 ± 8%. VASP's force constants, with our own sum, agreed within 3% in two cells.", "at_300_k_w_per_m_k": 0.794, "its_standard_error_over_the_cells": 0.01, "by_cell_at_300_k_w_per_m_k": {"1": 0.813, "2": 0.846, "3": 0.745, "4": 0.774, "5": 0.813, "6": 0.771}, "thermal_diffusivity_at_300_k_mm2_per_s": 0.33, "by_temperature_w_per_m_k": {"100 K": 0.401, "150 K": 0.55, "200 K": 0.66, "250 K": 0.738, "300 K": 0.794, "400 K": 0.861, "500 K": 0.899, "600 K": 0.921}}, "minimum_thermal_conductivity": {"method": "Cahill and Pohl's formula, for comparison, with the speeds of sound from Voigt's averages of VASP's r²SCAN+rVV10 elastic constants. For those a learned potential proposed how the ions follow a strain.", "known_error": "For about 75 oxides and nitrides, the value at 300 K was a median 1.0 times the measured one, and 0.7 to 1.6 for eight in ten. Such cells' Young's moduli average about a fifth under the measured ones, so the speeds are probably a tenth low.", "longitudinal_and_transverse_speeds_km_per_s": [4.75, 2.46], "at_300_k_w_per_m_k": 0.87, "at_high_temperature_w_per_m_k": 0.96}, "thermodynamics": {"method": "Our harmonic sums over the same r²SCAN+rVV10 modes of our DFT code, at constant volume.", "known_error": "They weren't checked against measurements. They leave out anharmonicity, expansion, the glass transition and the configurational entropy.", "heat_capacity_j_per_g_k": {"100 K": 0.135, "150 K": 0.199, "200 K": 0.248, "250 K": 0.284, "300 K": 0.31, "400 K": 0.342, "500 K": 0.361, "600 K": 0.372}, "vibrational_entropy_at_300_k_j_per_k_and_mole_of_atoms": 21.2, "zero_point_energy_mev_per_atom": 64.4}, "vibrations": {"method": "Our sums over the same harmonic r²SCAN+rVV10 modes and Allen–Feldman diffusivities of our DFT code, with the cells pooled. A participation ratio is 1 where all atoms share a mode's energy equally.", "known_error": "They weren't checked against measurements. In four cells of various glasses, VASP's wavenumbers agreed within about 5 cm⁻¹ (root mean square). So small a cell describes the lowest band poorly, and overstates a localised mode's participation ratio.", "columns": ["per cent of the modes", "their mean diffusivity in mm²/s", "per cent of the conductivity at 300 K", "their mean participation ratio at Γ", "per cent of the infrared intensity at Γ, by the Born charges of every cell"], "by_wavenumber_per_cm": {"0 to 50": [2.0, 0.783, 6.0, 0.21, 0.1], "50 to 100": [9.0, 0.453, 15.7, 0.23, 1.1], "100 to 150": [10.7, 0.384, 15.6, 0.28, 2.3], "150 to 200": [9.2, 0.327, 11.1, 0.34, 4.4], "200 to 250": [8.3, 0.264, 7.8, 0.36, 7.3], "250 to 300": [7.6, 0.273, 7.0, 0.36, 11.1], "300 to 350": [7.1, 0.296, 6.7, 0.35, 15.4], "350 to 400": [7.1, 0.307, 6.6, 0.35, 14.0], "400 to 450": [7.4, 0.306, 6.3, 0.33, 13.2], "450 to 500": [6.9, 0.292, 5.2, 0.32, 9.8], "500 to 550": [6.5, 0.274, 4.2, 0.3, 7.8], "550 to 600": [5.3, 0.279, 3.2, 0.28, 5.9], "600 to 650": [3.4, 0.229, 1.5, 0.25, 2.6], "650 to 700": [3.0, 0.28, 1.5, 0.25, 1.5], "700 to 750": [3.4, 0.223, 1.2, 0.21, 1.4], "750 to 800": [2.0, 0.123, 0.4, 0.12, 1.0], "800 to 850": [0.9, 0.06, 0.1, 0.06, 0.8], "850 to 900": [0.2, 0.044, 0.0, 0.02, 0.2]}}, "dielectric_response": {"method": "Perturbation theory in r²SCAN+rVV10 by our DFT code, on a shifted 2×2×2 mesh, with the ions' part from the harmonic modes at Γ. One soft mode can dominate that part in a cell, so these are medians over every cell.", "known_error": "These weren't themselves checked against measurements. In 356 oxide cells both constants were a median 2% above those of a method in VASP, whose static constant erred by about 25% against measured oxides. That one was 1.6 to 1.8 times too high for five of nine films with much La or Zr, and only 0.4 to 0.6 of the four highest measured constants, those of Nb₂O₅, SrTa₂O₆, LaLuO₃ and a bismuth borate.", "electronic_dielectric_constant": 4.32, "static_dielectric_constant": 20.8, "mean_born_charges_e": {"Hf": 4.92, "La": 4.29, "O": -2.53, "Zr": 4.99}}, "run_times": ["r²SCAN+rVV10 relaxation, perturbation theory with a field and Allen–Feldman sums in our DFT code, 6 runs (99 to 104 atoms): 725 to 1,061 s each on 16 vCPUs (AMD EPYC)."]}